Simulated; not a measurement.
{"material": "Mo₀.₅W₀.₅Se₂ on SnS₂", "family": "stacked monolayers of unlike semiconductors", "design": {"first": "SnS2", "second": "Mo0.5W0.5Se2"}, "what": "The band offsets of one monolayer on another. The barrier for an electron is the second sheet's conduction edge less the first's, and for a hole the first's valence edge less the second's. Where a sheet's two faces are of different elements, the one named last faces the other sheet. A polar sheet's free structure may be given either way up. No sheet's stability was tested. Structures are Cartesian, in Å.", "method": "Each free sheet is relaxed in r²SCAN+rVV10 within its structure type, after a rough relaxation in PBEsol. Its band edges against the vacuum are HSE06's, with r²SCAN's shift by spin–orbit coupling. A slightly strained common cell, relaxed in r²SCAN+rVV10, adds the dipole that joining makes. It stands for a twisted or incommensurate stack, on which the spacing and binding depend. The sheets' mixing of states and screening of each other are left out, as are excitons, and an alloy is one ordered cell. All is in VASP, without spin polarisation.", "check_against_measurements": {"summary": "No barrier for electrons was scored against a measurement in this family. Five between dichalcogenides of Mo, W or Pt were missed by 0.07 eV on average (Baranowski 2017, Li 2021, Catanzaro 2023, Zhao 2024, Zhang 2025). The one that was found for another sheet, from MoS₂ into BN, is converted from two measurements for holes that disagree (Xing 2020, Huberich 2026), and the calculation is 1.3 eV under their mean. The barrier for holes failed its check, mostly through doubtful measurements that it missed by up to 2.8 eV, as from WSe₂ into SnS₂ (Zribi 2019). It was 0.4 to 0.5 eV too small into BN from three dichalcogenides (Ulstrup 2019, Sushko 2020, Magorrian 2022), and 0.4 too large from MoSe₂ into PbI₂ (Xiao 2020). From WS₂ into GaS it is 0.97 eV, against 0.58 for stoichiometric GaS and 0.92 for a sulphur-poor film (Lu 2021). The least change below is a guess from those misses. No binding energy was checked.", "properties": {"barrier for electrons": {"bar": "unchecked", "least_change_taken_as_resolved": "0.6 eV"}}, "failed": {"barrier for holes": "an error in a change of 1.12 eV, against a bar of 0.35 and 1.07 for predicting no change, mostly through three doubtful measurements among nine"}}, "first": {"name": "SnS2", "formula": "SnS2", "structure_type": "octahedra, like CdI₂", "edges_against_the_facing_vacuum_eV": {"r2SCAN": {"valence": -7.094, "conduction": -5.125}, "HSE06": {"valence": -7.396, "conduction": -4.936}, "HSE06_with_spin_orbit_shift": {"valence": -7.391, "conduction": -4.934}}, "edges_in_this_cell's_zone": ["0.28 Å⁻¹ from Γ", "M"], "gap_eV": 2.457, "least_direct_gap_eV": 2.74, "vacuum_rise_from_far_to_facing_side_eV": 0.0, "before_relaxing": {"symbols": ["S", "Sn", "S"], "cell": [[3.4892, 0.0, 0.0], [-1.7446, 3.021736, 0.0], [0.0, 0.0, 16.753491]], "positions": [[-0.0, 2.014491, 7.0], [0.0, 0.0, 8.376745], [1.7446, 1.007245, 9.753491]]}, "relaxed": {"symbols": ["S", "Sn", "S"], "cell": [[3.656027, 0.0, 0.0], [-1.828014, 3.166213, 0.0], [0.0, 0.0, 16.933342]], "positions": [[-0.0, 2.110808, 7.0], [-0.0, 0.0, 8.466671], [1.828014, 1.055404, 9.933342]]}}, "second": {"name": "Mo0.5W0.5Se2", "formula": "MoWSe4", "structure_type": "trigonal prisms, with the metals ordered in a 2×2 cell", "edges_against_the_facing_vacuum_eV": {"r2SCAN": {"valence": -5.431, "conduction": -3.841}, "HSE06": {"valence": -5.625, "conduction": -3.689}, "HSE06_with_spin_orbit_shift": {"valence": -5.459, "conduction": -3.7}}, "edges_in_this_cell's_zone": ["K", "K"], "gap_eV": 1.759, "least_direct_gap_eV": 1.759, "vacuum_rise_from_far_to_facing_side_eV": -0.0, "before_relaxing": {"symbols": ["Se", "Mo", "Se", "Se", "Mo", "Se", "Se", "W", "Se", "Se", "W", "Se"], "cell": [[6.7072, 0.0, 0.0], [-3.3536, 5.808606, 0.0], [0.0, 0.0, 17.349461]], "positions": [[-0.0, 1.936202, 7.0], [0.0, 0.0, 8.674731], [-0.0, 1.936202, 10.349461], [-1.6768, 4.840505, 7.0], [-1.6768, 2.904303, 8.674731], [-1.6768, 4.840505, 10.349461], [3.3536, 1.936202, 7.0], [3.3536, 0.0, 8.674731], [3.3536, 1.936202, 10.349461], [1.6768, 4.840505, 7.0], [1.6768, 2.904303, 8.674731], [1.6768, 4.840505, 10.349461]]}, "relaxed": {"symbols": ["Se", "Mo", "Se", "Se", "Mo", "Se", "Se", "W", "Se", "Se", "W", "Se"], "cell": [[6.614551, 0.000337, 0.0], [-3.306984, 5.727864, 0.0], [0.0, 0.0, 17.327171]], "positions": [[0.001063, 1.909902, 7.0], [0.004813, 0.002779, 8.663585], [0.001063, 1.909902, 10.327171], [-1.652429, 4.773834, 7.0], [-1.648679, 2.866711, 8.663585], [-1.652429, 4.773834, 10.327171], [3.306635, 1.909087, 7.002465], [-0.004978, 5.72499, 8.663585], [3.306635, 1.909087, 10.324706], [1.653143, 4.773019, 7.002465], [1.648514, 2.861058, 8.663585], [1.653143, 4.773019, 10.324706]]}}, "alignment": "type II, with electrons in SnS₂ and holes in Mo₀.₅W₀.₅Se₂, 0.55 eV apart", "barriers_from_first_into_second_eV": {"electron": 1.209, "hole": -1.906}, "stack": {"principal_strains": [[0.0018, 0.0017], [-0.0017, -0.0018]], "spacing_A": 3.456, "rigid_binding_meV_per_A2": 14.82, "rise_of_second_sheet_by_the_dipole_eV": -0.025, "before_relaxing": {"symbols": ["S", "Sn", "S", "S", "Sn", "S", "S", "Sn", "S", "S", "Sn", "S", "S", "Sn", "S", "S", "Sn", "S", "S", "Sn", "S", "S", "Sn", "S", "S", "Sn", "S", "S", "Sn", "S", "S", "Sn", "S", "S", "Sn", "S", "S", "Sn", "S", "Se", "Mo", "Se", "Se", "Mo", "Se", "Se", "W", "Se", "Se", "W", "Se", "Se", "Mo", "Se", "Se", "Mo", "Se", "Se", "W", "Se", "Se", "W", "Se", "Se", "Mo", "Se", "Se", "Mo", "Se", "Se", "W", "Se", "Se", "W", "Se", "Se", "Mo", "Se", "Se", "Mo", "Se", "Se", "W", "Se", "Se", "W", "Se"], "cell": [[13.20557, 0.0, 0.0], [-6.602202, 11.436021, 0.0], [0.0, 0.0, 23.599513]], "positions": [[-1.523257, 9.09017, 7.0], [-3.046901, 10.556327, 8.466671], [-3.554913, 8.503707, 9.933342], [2.032044, 8.210477, 7.0], [0.5084, 9.676633, 8.466671], [0.000388, 7.624013, 9.933342], [5.587345, 7.330783, 7.0], [4.063701, 8.796939, 8.466671], [3.555689, 6.74432, 9.933342], [9.142646, 6.451089, 7.0], [7.619002, 7.917245, 8.466671], [7.11099, 5.864626, 9.933342], [-0.507623, 5.571395, 7.0], [-2.031267, 7.037551, 8.466671], [-2.539279, 4.984932, 9.933342], [3.047678, 4.691701, 7.0], [1.524034, 6.157857, 8.466671], [1.016022, 4.105238, 9.933342], [6.602979, 3.812007, 7.0], [5.079334, 5.278163, 8.466671], [4.571323, 3.225544, 9.933342], [10.158279, 2.932313, 7.0], [8.634635, 4.398469, 8.466671], [8.126623, 2.34585, 9.933342], [0.50801, 2.052619, 7.0], [-1.015634, 3.518776, 8.466671], [11.681924, 1.466156, 9.933342], [4.063311, 1.172925, 7.0], [2.539667, 2.639082, 8.466671], [2.031655, 0.586462, 9.933342], [7.618612, 0.293232, 7.0], [6.094968, 1.759388, 8.466671], [-1.015246, 11.142789, 9.933342], [4.571711, 10.849558, 7.0], [9.650269, 0.879694, 8.466671], [2.540055, 10.263095, 9.933342], [-5.078558, 9.969864, 7.0], [0.0, 0.0, 8.466671], [6.095356, 9.383401, 9.933342], [3.610623, 3.98145, 16.599513], [3.60688, 5.885236, 14.935928], [3.610623, 3.98145, 13.272342], [5.261173, 1.122445, 16.599513], [5.25743, 3.026231, 14.935928], [5.261173, 1.122445, 13.272342], [0.310931, 3.982432, 16.597048], [3.616653, 0.173037, 14.935928], [0.310931, 3.982432, 13.274807], [1.961481, 1.123427, 16.597048], [1.966102, 3.032042, 14.935928], [1.961481, 1.123427, 13.274807], [0.309522, 9.69946, 16.599513], [0.305779, 11.603247, 14.935928], [0.309522, 9.69946, 13.272342], [1.960072, 6.840455, 16.599513], [1.956329, 8.744242, 14.935928], [1.960072, 6.840455, 13.272342], [-2.99017, 9.700442, 16.597048], [0.315552, 5.891047, 14.935928], [-2.99017, 9.700442, 13.274807], [-1.33962, 6.841437, 16.597048], [-1.334999, 8.750052, 14.935928], [-1.33962, 6.841437, 13.274807], [10.213408, 3.98145, 16.599513], [10.209664, 5.885236, 14.935928], [10.213408, 3.98145, 13.272342], [11.863958, 1.122445, 16.599513], [11.860215, 3.026231, 14.935928], [11.863958, 1.122445, 13.272342], [6.913716, 3.982432, 16.597048], [10.219437, 0.173037, 14.935928], [6.913716, 3.982432, 13.274807], [8.564266, 1.123427, 16.597048], [8.568887, 3.032042, 14.935928], [8.564266, 1.123427, 13.274807], [6.912307, 9.69946, 16.599513], [6.908564, 11.603247, 14.935928], [6.912307, 9.69946, 13.272342], [8.562857, 6.840455, 16.599513], [8.559114, 8.744242, 14.935928], [8.562857, 6.840455, 13.272342], [3.612615, 9.700442, 16.597048], [6.918337, 5.891047, 14.935928], [3.612615, 9.700442, 13.274807], [5.263165, 6.841437, 16.597048], [5.267786, 8.750052, 14.935928], [5.263165, 6.841437, 13.274807]]}, "relaxed": {"symbols": ["S", "Sn", "S", "S", "Sn", "S", "S", "Sn", "S", "S", "Sn", "S", "S", "Sn", "S", "S", "Sn", "S", "S", "Sn", "S", "S", "Sn", "S", "S", "Sn", "S", "S", "Sn", "S", "S", "Sn", "S", "S", "Sn", "S", "S", "Sn", "S", "Se", "Mo", "Se", "Se", "Mo", "Se", "Se", "W", "Se", "Se", "W", "Se", "Se", "Mo", "Se", "Se", "Mo", "Se", "Se", "W", "Se", "Se", "W", "Se", "Se", "Mo", "Se", "Se", "Mo", "Se", "Se", "W", "Se", "Se", "W", "Se", "Se", "Mo", "Se", "Se", "Mo", "Se", "Se", "W", "Se", "Se", "W", "Se"], "cell": [[13.20557, 0.0, 0.0], [-6.602202, 11.436021, 0.0], [0.0, 0.0, 23.718927]], "positions": [[-1.523778, 9.089566, 7.000819], [-3.046457, 10.556209, 8.464683], [-3.555929, 8.502776, 9.932531], [2.032843, 8.211058, 7.000749], [0.50843, 9.676693, 8.46612], [0.001478, 7.624598, 9.932531], [5.588219, 7.329493, 7.000114], [4.064559, 8.79636, 8.46487], [3.555203, 6.742728, 9.933139], [9.142034, 6.450776, 7.000038], [7.619891, 7.91601, 8.465165], [7.10953, 5.865052, 9.934874], [-0.506597, 5.570835, 7.000483], [-2.031379, 7.036979, 8.465526], [-2.53718, 4.989548, 9.930903], [3.048676, 4.69124, 7.0], [1.524728, 6.158375, 8.465198], [1.019766, 4.105594, 9.928408], [6.602899, 3.812397, 7.00004], [5.080309, 5.27863, 8.465316], [4.574677, 3.221898, 9.932578], [10.156889, 2.93309, 7.00013], [8.63376, 4.398061, 8.465101], [8.128141, 2.349315, 9.93271], [0.508727, 2.05156, 7.000167], [-1.016355, 3.518986, 8.463379], [11.681561, 1.469435, 9.925024], [4.063796, 1.173787, 7.000406], [2.540241, 2.64036, 8.463998], [2.031906, 0.582168, 9.925912], [7.618666, 0.294291, 7.000524], [6.094386, 1.760426, 8.465351], [-1.014398, 11.140755, 9.932667], [4.57242, 10.85113, 7.000304], [9.649184, 0.879575, 8.46459], [2.53726, 10.263831, 9.931749], [-5.080248, 9.969225, 7.000222], [0.000327, -0.000465, 8.463024], [6.0898, 9.382673, 9.92914], [3.610984, 3.981642, 16.717739], [3.60628, 5.885967, 15.050565], [3.608537, 3.983857, 13.384556], [5.261194, 1.122766, 16.717763], [5.256739, 3.026719, 15.050483], [5.260309, 1.125267, 13.383526], [0.310419, 3.982155, 16.715551], [3.616813, 0.17393, 15.052258], [0.30722, 3.981411, 13.393047], [1.961612, 1.123682, 16.715556], [1.965238, 3.033317, 15.053474], [1.960603, 1.126739, 13.394617], [0.309903, 9.699405, 16.717424], [6.907644, 0.166738, 15.050366], [0.310212, 9.699418, 13.381706], [1.959995, 6.84083, 16.717695], [1.956172, 8.743969, 15.050359], [1.959054, 6.840491, 13.382954], [-2.990295, 9.70008, 16.714799], [0.314249, 5.891376, 15.051519], [-2.989611, 9.702556, 13.387192], [-1.339631, 6.841568, 16.71446], [-1.334751, 8.750412, 15.050079], [-1.341576, 6.840399, 13.385764], [10.213622, 3.981321, 16.717854], [-2.996337, 5.884627, 15.050703], [10.211922, 3.977907, 13.385685], [11.863924, 1.122576, 16.718927], [-1.346378, 3.025382, 15.054079], [11.865221, 1.120528, 13.393136], [6.913258, 3.982088, 16.714279], [10.219098, 0.171803, 15.052844], [6.912745, 3.981829, 13.383776], [8.564179, 1.123357, 16.714658], [8.568081, 3.031064, 15.050972], [8.564697, 1.121406, 13.387194], [6.912939, 9.699365, 16.71819], [0.305788, 0.167138, 15.054827], [6.916171, 9.700313, 13.38829], [8.562944, 6.840635, 16.717513], [-4.645316, 8.744304, 15.051432], [8.563513, 6.840183, 13.381776], [3.612342, 9.699897, 16.714929], [6.918299, 5.890878, 15.049825], [3.615607, 9.698747, 13.388126], [5.263291, 6.84158, 16.714216], [5.26894, 8.750172, 15.051438], [5.264589, 6.841992, 13.384223]]}}, "run_times": ["r²SCAN+rVV10 relaxation of a free sheet in VASP, on 9×9 k-points (3 atoms): 256 s on 16 vCPUs (AMD EPYC).", "r²SCAN and HSE06 bands of a free sheet in VASP, on 18×18 k-points (3 atoms): 174 s on 16 vCPUs (Intel Xeon).", "r²SCAN bands of a free sheet with spin–orbit coupling in VASP, on 36×36 k-points (3 atoms): 240 s on 16 vCPUs (Intel Xeon).", "r²SCAN+rVV10 relaxation of a free sheet in VASP, on 5×5 k-points (12 atoms): 2,702 s on 16 vCPUs (Intel Xeon).", "r²SCAN and HSE06 bands of a free sheet in VASP, on 6×6 k-points (12 atoms): 463 s on 60 vCPUs (Intel Xeon).", "r²SCAN bands of a free sheet with spin–orbit coupling in VASP, on 6×6 k-points (12 atoms): 241 s on 60 vCPUs (Intel Xeon).", "r²SCAN+rVV10 search for the stack's spacing in VASP, on 2×2 k-points (87 atoms): 2,220 s on 60 vCPUs (AMD EPYC).", "r²SCAN+rVV10 relaxation of the stack in VASP, on 2×2 k-points (87 atoms): 1,633 s on 60 vCPUs (AMD EPYC).", "r²SCAN+rVV10 energy and dipole of the stack in VASP, on 2×2 k-points (87 atoms): 1,023 s on 60 vCPUs (AMD EPYC).", "r²SCAN+rVV10 energy and dipole of the stack's lower sheet in VASP, on 2×2 k-points (39 atoms): 447 s on 60 vCPUs (AMD EPYC).", "r²SCAN+rVV10 energy and dipole of the stack's upper sheet in VASP, on 2×2 k-points (48 atoms): 596 s on 60 vCPUs (AMD EPYC)."]}